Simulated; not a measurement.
{"formula": "Sr2SiO4", "space_group": "P2_1/m", "property": "orbital make-up of the electronic states", "method": {"name": "r²SCAN, with Löwdin's projections of the states", "program": "our DFT code", "known_error": "In our tests on 61 crystals, our DFT code and VASP agreed within 0.05 eV on a centre and 1 point on a share nine times in ten, but another choice of orbitals often changes a share by 10 to 60% of itself, and typically moves a centre by 0.1 eV, or by 0.3 for an early metal's d and 0.7 for a metal's p."}, "notes": ["Our DFT code projects the states on free atoms' orbitals, made orthogonal by Löwdin's method, and our own script averages over energy, so counts and shares are approximate.", "A shell's centre is the mean energy of the middle 80% of its filled states, over all its element's atoms, and its marks are the means around their 10% and 90% points. Its count includes its share of the bonds, so a formally empty shell has one too.", "What a shell has below the lowest energy that is counted, as in the 2s bands of N, O and F, is left out, so its count can be short.", "Energies are from the valence-band top, and states are counted down to −12 eV. A shell may have gaps between its marks, so its centre is a mean and needn't be a level. Weight in a distant band can pull a mark far out, and the centre too.", "The shares of the highest filled and the lowest empty state are means over any states that are degenerate with them. Those within 0.3 eV can differ, since a flatter band nearby can outweigh that state.", "The empty d shell of Sr is projected on for the shares, and not for the counts.", "The d shell of Sr is wide enough to take in part of the neighbours' states, so its weight in the filled states can be too high.", "The remaining notes are on the crystal's structure and ground state.", "The gap in r²SCAN is typically 20 to 30% too narrow, by our tests."], "caution": "Some of these results are doubtful; see the notes after them.", "structure": {"cell": {"a": 5.193, "b": 5.738, "c": 6.986, "beta": 105.86}, "sites": [["Sr", "2e", 0.1115, 0.25, 0.1089], ["Sr", "2e", 0.7939, 0.25, 0.502], ["Si", "2e", 0.3655, 0.25, 0.7322], ["O", "2e", 0.3041, 0.25, 0.4838], ["O", "2e", 0.687, 0.25, 0.8239], ["O", "4f", 0.2063, 0.0237, 0.784]], "relaxed_in": "r²SCAN", "starting_structure": "a calculated one from the Alexandria database"}, "values": {"filled_shells": {"Si 3p": {"electrons_per_atom": 0.9, "centre_eV": -3.49, "lower_mark_eV": -3.9, "upper_mark_eV": -2.1}, "O 2p": {"electrons_per_atom": 5.3, "centre_eV": -1.99, "lower_mark_eV": -4.2, "upper_mark_eV": -0.5}}, "shares_within_0.3_eV_of_the_valence_band_top_percent": {"O 2p": 96, "Sr 4d": 2, "the rest": 2}, "shares_within_0.3_eV_of_the_conduction_band_bottom_percent": {"Sr 4d": 12, "O 2p": 3, "Si 3p": 1, "the rest": 84}, "shares_of_the_highest_filled_state_percent": {"O 2p": 98, "the rest": 1}, "shares_of_the_lowest_empty_state_percent": {"Sr 4d": 10, "O 2p": 1, "Si 3p": 1, "the rest": 88}}, "ground_state": {"method": "r²SCAN", "program": "our DFT code", "energy_above_hull_meV_per_atom": 97, "magnetic_order": "none"}, "notes_on_the_results": {"notes": ["The rest of the states lies in shells that aren't named, such as most elements' outer s, or in no orbital, as between the atoms. At the conduction-band bottom it is so large that the named shells are a poor description. Most metals' empty p shells aren't projected on, so their neighbours' counts and shares take in part of that weight.", "The remaining notes are on the crystal's structure and ground state.", "The crystal lies 97 meV per atom above another structure of this formula, one from the Materials Project in space group P2_1/c."]}, "run_times": {"this_property": ["Our DFT code, r²SCAN single point with density of states, 2 runs (14 atoms, 100 k-points, 990-point k-mesh for the density of states): 23 to 26 s each on 16 vCPUs (AMD EPYC).", "Of these, the runs added for the analysis of the shells (methods run: r²SCAN) used 6.9 vCPU-minutes.", "Of these, the runs added for the analysis of the band edges (methods run: r²SCAN) used 6.1 vCPU-minutes.", "A calculation may also rest on runs that weren't added for it."]}}